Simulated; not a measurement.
{"formula": "Li4CaIn8", "space_group": "I4/mmm", "property": "relaxed structure and formation energy", "method": {"name": "r²SCAN", "program": "dft", "known_error": "On alloys and other crystals with few anions or none in our tests, it missed measured formation enthalpies by 0.05 eV per atom and volumes by 1.5% on average. Its competing phases and elements may have used any of our builds. Put on one zero, their energies agreed within 0.13 meV per atom in nine of ten, but about one magnetic run in fifty ended in another state."}, "notes": ["A learned potential took the relaxation's first steps, and DFT finished it. No distortion of lower symmetry was looked for, except any that an order of spins or orbitals brings, so the crystal may be unstable against one.", "The hull is built from a list of measured and predicted phases of these elements, in the same method. Most of those were relaxed by a learned potential and then loosely by DFT, which in a few left the potential's cell as it was.", "The states at the Fermi level are averaged over about 0.1 eV.", "A label such as In1 counts that element's sites, in the structure's order.", "The formation energy is relative to bcc Li, fcc Ca and tetragonal In.", "Our list of phases has no other structure of this formula, so none was compared."], "values": {"formation_energy_eV_per_atom": -0.343, "energy_above_hull_meV_per_atom": 42, "cohesive_energy_eV_per_atom": 2.46, "band_gap_eV": 0.0, "states_at_fermi_level_per_eV_per_atom": 0.34, "unenhanced_sommerfeld_coefficient_mJ_per_K2_per_mol_of_atoms": 0.79, "density_g_per_cm3": 5.7, "volume_Å3_per_atom": 22.12, "magnetic_order": "none", "dimensions_of_bonding": 3, "is_polar": false, "nearest_neighbours_Å": {"Li–In": 2.88, "Ca–In": 3.33}, "neighbours": {"Li": "8 In (4 at 2.88 and 4 at 3.00 Å), 2 Li at 2.99 Å and 2 Ca at 3.77 Å [icosahedron]", "Ca": "12 In (4 at 3.33 and 8 at 3.71 Å) and 8 Li at 3.77 Å", "In1": "4 Li at 3.00 Å, 9 In (5 at 3.13 to 3.20 and 4 at 3.73 Å) and 1 Ca at 3.33 Å", "In2": "4 Li at 2.88 Å, 6 In (2 at 3.10, 2 at 3.13 and 2 at 3.20 Å) and 2 Ca at 3.71 Å [distorted icosahedron]"}, "lowest_mixture_of_other_formulas": [{"formula": "Li5In6", "space_group": "P-1", "share_of_atoms": 0.658, "formation_energy_eV_per_atom": -0.364, "structure_is_from": "our own calculations"}, {"formula": "CaIn2", "space_group": "P6_3/mmc", "share_of_atoms": 0.231, "formation_energy_eV_per_atom": -0.594, "structure_is_from": "the Materials Project"}, {"formula": "LiIn12", "space_group": "Im-3", "share_of_atoms": 0.111, "formation_energy_eV_per_atom": -0.072, "structure_is_from": "Alexandria"}], "energy_above_that_mixture_meV_per_atom": 42}, "structure": {"cell": {"a": 9.802, "c": 5.986}, "sites": [["Li", "8f", 0.25, 0.25, 0.25], ["Ca", "2a", 0, 0, 0], ["In", "8i", 0.3397, 0, 0], ["In", "8j", 0.276, 0.5, 0]], "relaxed_in": "r²SCAN", "before_relaxation": {"source": "a calculated one from the Alexandria database", "space_group": "I4/mmm", "cell": {"a": 9.953, "c": 5.923}, "sites": [["Li", "8f", 0.25, 0.25, 0.25], ["Ca", "2a", 0, 0, 0], ["In", "8i", 0.3398, 0, 0], ["In", "8j", 0.2794, 0.5, 0]]}}, "notes_on_the_results": {"notes": ["The relaxed crystal is itself among the listed phases, one from Alexandria.", "No moments survive from a start with parallel spins."]}, "run_times": {"relaxation_and_ground_state": ["The learned potential PET-MAD, first guess at the structure, which DFT may not use (13 atoms): 16 s on 4 vCPUs (AMD EPYC).", "r²SCAN single point, 4 runs (13 atoms): from 11 s (108 k-points, light settings) to 26 s (320 k-points) on 4 vCPUs (Intel Xeon), summing to 78 s.", "r²SCAN relaxation (13 atoms, 160 k-points, 5 steps): 8 s on 16 vCPUs (Intel Xeon).", "r²SCAN single point with band energies (13 atoms, 160 k-points, bands at 84 k-points): 8 s on 16 vCPUs (AMD EPYC).", "Together these used 11 vCPU-minutes."]}}